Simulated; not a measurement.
{"formula": "YScW2N6", "space_group": "C2/c", "property": "refractive index and optical absorption", "method": {"name": "r²SCAN by independent particles, moved to HSE06's gap, without excitons, local fields, phonons or spin–orbit coupling", "program": "dft", "known_error": "In our tests on 54 crystals with direct gaps over 1.2 eV, it missed the refractive index measured below the gap by 3% on average, while Abbe numbers were about a quarter too high, and absorption near the edge was often only half the measured."}, "notes": ["If p, d or f levels of W form a band edge, spin–orbit coupling mixes them, which can brighten a weak or forbidden transition, though not one that parity forbids, and can shrink the spread between polarisations.", "The onsets share the error of HSE06's gap. In our tests on 150 semiconductors to which it gave 1 to 4 eV, HSE06 missed the measured gap by 0.3 eV on average, and was up to about 1 eV too narrow in ionic ones.", "Coordinates of k are in the reciprocal axes of the conventional cell.", "The remaining notes are on the crystal's structure and ground state.", "The gap in r²SCAN is typically 20 to 30% too narrow, by our tests."], "structure": {"cell": {"a": 11.277, "b": 9.448, "c": 6.204, "beta": 114.81}, "sites": [["Y", "4e", 0, 0.0959, 0.25], ["Sc", "4e", 0, 0.7289, 0.25], ["W", "8f", 0.2064, 0.4146, 0.187], ["N", "8f", 0.1131, 0.1084, 0.6708], ["N", "8f", 0.1223, 0.2504, 0.1483], ["N", "8f", 0.145, 0.462, 0.8657]], "relaxed_in": "r²SCAN", "starting_structure": "a calculated one from the Alexandria database"}, "values": {"refractive_index_at_long_wavelengths": 2.56, "electronic_permittivity": 6.56, "refractive_index_at_589_nm": 2.73, "refractive_index_at_589_nm_by_polarisation": {"along b": 2.67, "at 21° from c": 2.73, "at 46° from a": 2.8}, "birefringence_at_long_wavelengths": 0.099, "birefringence_at_589_nm": 0.135, "abbe_number": 11, "onset_of_direct_absorption_at_1_per_μm_eV": 3.06, "onset_above_band_gap_eV": 0.1, "onset_of_direct_absorption_at_10_per_μm_eV": 3.34, "direct_absorption_at_589_nm_per_μm": 0, "efficiency_of_an_ideal_solar_cell_0.5_μm_thick_by_direct_absorption_percent": 3.7}, "ground_state": {"method": "r²SCAN", "program": "dft", "energy_above_hull_meV_per_atom": 35, "magnetic_order": "none"}, "notes_on_the_results": {"notes": ["Every transition is moved up by 0.69 eV, which makes the least direct gap 3.04 eV, as in HSE06. The band gap in HSE06 is 2.96 eV, and without phonons nothing is absorbed between the two.", "The transition across r²SCAN's least direct gap, at a point near k = (0, 0.55, 0), is weak: its Kane energy 2|p|²/m is 0.71 eV, as a mean over polarisations. The first transition at that point whose mean Kane energy is 1 eV or more lies 1.93 eV higher.", "Some polarisation reaches 1 per μm at 3.04 eV, and at 3.40 eV all of them do, a spread of 0.36 eV. The first polarisation lies nearly perpendicular to the bc plane and the last along b, 90° apart.", "Up to 10 eV, the mean ε₂, smoothed by 0.1 eV, has peaks of 8.1 at 4.4 eV, 7.9 at 5.5 eV and 7.4 at 6.4 eV.", "Sunlight (AM1.5G) offers 2.1 mA/cm² above the band gap of 2.96 eV, of which a film 500 nm thick on a mirror, with no reflection at its front, absorbs 1.5 by direct transitions. With only the radiative loss of a perfect absorber with that gap, a film's efficiency would be 3.7%."]}, "run_times": {"this_property": ["HSE06 single point with band energies (20 atoms, 36 k-points, bands at 6 k-points): 38 s on 16 vCPUs (AMD EPYC).", "r²SCAN single point with independent-particle optics, 2 runs (20 atoms, 60 k-points): 30 s (1 k-point for the optics, 70 empty bands) and 8.5 min (103 empty bands, k·p interpolation between the k-points) on 4 vCPUs (AMD EPYC).", "Together these used 46 vCPU-minutes."]}}